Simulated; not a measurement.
{"reaction": "[Ru(H₂O)₆]³⁺ + C₃H₃N₂⁻ ⇌ [Ru(C₃H₄N₂)(OH)(H₂O)₄]²⁺ + H₂O", "what": "Binding of C₃H₃N₂⁻, to give Ru(III) with 1 × pyrazole, at a net charge of +2", "ligand": {"name": "pyrazole", "as_a_neutral_molecule": "C₃H₄N₂", "SMILES_without_its_movable_protons,_and_with_its_donors_numbered": "c1cc[n-:1][n:2]1"}, "about": "An equilibrium in water at 25 °C and infinite dilution, of the sort that decides what wet etches, cleans and polishes dissolve and keep in solution. A complex here has one central atom, and is given in its lowest form found, with whatever number of bound waters that has. Ions and ligands are crossed to fill series, so many of these species would really precipitate, polymerise or react further, or form too slowly to be seen, and none of that is considered.", "series": ["Binding of C₃H₃N₂⁻, to give M(III) with 1 × pyrazole, at a net charge of +2", "Binding of L, with a charge of −1, to give Ru(III) with 1 × L, at a net charge of +2", "Binding of C₃H₃N₂⁻, to give Ru(III) with n × pyrazole, at a net charge of +3 − n"], "method": {"solvent": "There are two models of the water, both inside a continuum. The fuller one gives each solute 12 explicit outer waters, beyond any that are bound to its centre. The other has no outer waters. The continuum has no hydrogen bonds, and hydrates small or highly charged ions too weakly, so without outer waters a reaction that neutralises charge is often too favourable by many powers of ten.", "structures": "The learned potential OrbMol-v2, with a cheap continuum and corrections from DFT, searched the number of bound waters, the donors, the protons' places, the shape and the conformation. The lowest forms were then relaxed in B3LYP-D4 by PySCF, in C-PCM water with SMD's radii, with def2-SVP on H to F, def2-TZVP on heavier atoms (less the main groups' f functions), and diffuse functions on N, chalcogens and halogens. They were ranked by their free energy in ωB97M-V, the main method, less 8 kJ/mol for each bound water, which is our estimate of its gain from outer waters. The lowest was given outer waters, as were any close second and any likely form with one or two more bound waters, which may last only among outer ones. The lowest of those was then taken, by that method and the potential's vibrations, or by DFT's own where those were in doubt. It's used in every method. The model with no outer waters uses the form from which that cluster was begun, which needn't be its own lowest. Except under its clusters, a species is described below as it is with no outer waters.", "outer_waters": "The learned potential searched about 250 arrangements of the outer waters on that form, and B3LYP-D4 relaxed the whole of the likeliest cluster in which the solute keeps its protons and ligands. Its vibrations are from one-sided differences of DFT's forces, less the potential's estimate of their anharmonic error. A solute X has the chemical potential of X(H₂O)₁₂, less that of (H₂O)₁₂ at a twelfth of the liquid's concentration. One minimum so stands for the liquid's many arrangements. Bound waters may come off as it relaxes, which leaves more than 12 outer ones, and those further ones are subtracted at water's own chemical potential. The solute's conformation isn't searched again among the waters, so it may keep an inner hydrogen bond that they would really open. A free ligand, or an ion with only water's ligands, usually has the mean of two or three independent searches. Any CCSD(T) value with outer waters is ωB97M-V's, plus what CCSD(T) changes in the reaction without them, in which each proton is for this counted as H₃O⁺ less H₂O. There is none if a species has another form among the waters.", "free_energies": "All methods share the terms for nuclear motion: a rigid rotor with B3LYP-D4's unscaled harmonic vibrations, from differences of its forces, with Grimme's free-rotor entropy for modes under about 100 cm⁻¹. Small imaginary wavenumbers, which waters' nearly free turns often give, count as real. The terms include the spin's multiplicity and the symmetry number, which for a complex and its clusters is that of its donors on the nearest ideal polyhedron, halved if it's chiral and its ligand isn't. A linear complex has the whole molecule's, if that is larger. Other forms, conformers and orbital degeneracy aren't counted. Solutes are at 1 mol/L, and water is the pure liquid.", "energies": "Final energies are single points by PySCF, in the def2-TZVPD basis with density fitting, in SMD's continuum of water at 25 °C, with SMD18's radii for Br and I and at least 2 Å for each metal. Elements past Kr have def2's scalar-relativistic core potentials, and there is no other relativity, no spin–orbit coupling and no counterpoise correction. The second continuum is C-PCM, with 1.2 times the van der Waals radii (1.32 Å for H, and at least 2.4 Å for metals) and no surface tensions. The values in a vacuum are on the same structures. There most ions with two or more negative charges don't bind their last electrons, which only the basis holds in. Open shells are unrestricted. Several fillings of the centre's open shell were tried where its levels lie close.", "water": "With outer waters, a water molecule's chemical potential is the step from (H₂O)₁₂ to (H₂O)₁₃, by the means of about 16 searches of each. Without them, it's that of one molecule in the continuum, at 55.34 mol/L.", "properties": "Charges, spins and Wiberg's bond orders are of ωB97M-V's orbitals in SMD, in intrinsic atomic orbitals that are built on the free atoms' Hartree–Fock orbitals. The frontier levels are that calculation's too, where the lowest empty one is often a diffuse state, and the dipole is about the centre of mass.", "tests": "Of 464 species that were searched again with twice the starts, 13 came out over 14 kJ/mol lower with outer waters, which is 2.5 powers of ten in a constant, and 13 as much higher. The largest fall was 25 kJ/mol. Of 925 searches of outer waters on ions that had several, 1 ended over 25 kJ/mol above their middle one, or the lower of two. Such a stray is left out, but wouldn't be noticed in a complex with a ligand, which nearly always has only one. In 189 reactions with no outer waters, ωB97M-V/def2-QZVPPD was 2.9 kJ/mol from the main method on average (4.2% of their free energies' mean size). In 189 reactions with no outer waters, ωB97M-V by Psi4 was 0.9 kJ/mol from the main method on average (1.3% of their free energies' mean size).", "runs": "The runs below include those on rival forms, whose warnings needn't apply to the forms that are used."}, "results": [{"model": "with 12 outer waters", "equation": "[Ru(H₂O)₆]³⁺ + C₃H₃N₂⁻ ⇌ [Ru(C₃H₄N₂)(OH)(H₂O)₄]²⁺ + H₂O", "known_error": "Against 553 binding constants that were measured, or follow from measured constants, ωB97M-V's values with 12 outer waters were 2.5 powers of ten off on average (50% of their mean size), with a mean error of +1.8. The other methods' average misses were: PBE0-D3(BJ) 3.3, r²SCAN-D4 2.9, CCSD(T) 2.5 (on 131). Between like-charged cases that differ only in the ion or the ligand, the 2741 changes were off by 67% of their measured mean size, and 92% of the 1754 of a power of ten or more had the right sign. Within one oxidation state, the 2708 changes were off by 67% of their measured mean size, and 92% of the 1736 of a power of ten or more had the right sign. The check of ωB97M-V, whose marks were 2 powers of ten, 50% and 85%, was missed. For the 270 with a ligand that we class, like this one, as binding by one donor, the mean error was +0.3, with a standard deviation of 1.9. For the 51 with this case's charges, the mean error was +0.3, with a standard deviation of 2.1. Too few have this ion or this ligand to give an error for those.", "scatter": "Independent searches of one solute's outer waters scatter by about 6 kJ/mol, which here is a standard deviation of about 1.3 in the value.", "log₁₀ K of binding": {"ωB97M-V": 19.4, "PBE0-D3(BJ)": 18.7, "r²SCAN-D4": 18.6}, "agreement": "The 3 methods agree in sign, and span 0.8, or 4% of ωB97M-V's value. They share the structures and the model of the water, whose errors aren't in that spread."}, {"model": "with no outer waters", "equation": "[Ru(H₂O)₆]³⁺ + C₃H₃N₂⁻ ⇌ [Ru(C₃H₄N₂)(OH)(H₂O)₄]²⁺ + H₂O", "known_error": "Against 553 binding constants that were measured, or follow from measured constants, ωB97M-V's values with no outer waters were 9.3 powers of ten off on average (185% of their mean size), with a mean error of +9.3. The other methods' average misses were: PBE0-D3(BJ) 10.0, r²SCAN-D4 10.1, LC-ωPBE-D3(BJ) 10.4, CCSD(T) 9.1 (on 188). Between like-charged cases that differ only in the ion or the ligand, the 2741 changes were off by 121% of their measured mean size, and 93% of the 1754 of a power of ten or more had the right sign. Within one oxidation state, the 2708 changes were off by 120% of their measured mean size, and 93% of the 1736 of a power of ten or more had the right sign. The check of ωB97M-V, whose marks were 2 powers of ten, 50% and 85%, was missed. For the 270 with a ligand that we class, like this one, as binding by one donor, the mean error was +6.9, with a standard deviation of 5.1. For the 51 with this case's charges, the mean error was +10.5, with a standard deviation of 5.4. Too few have this ion or this ligand to give an error for those.", "log₁₀ K of binding": {"ωB97M-V": 34.1, "PBE0-D3(BJ)": 36.3, "r²SCAN-D4": 37.0, "LC-ωPBE-D3(BJ)": 35.8}, "agreement": "The 4 methods agree in sign, and span 2.9, or 9% of ωB97M-V's value. They share the structures and the model of the water, whose errors aren't in that spread.", "in_another_continuum": {"ωB97M-V in C-PCM": 43.3}}], "free_energy's_parts_kJ_per_mol": {"ωB97M-V energy in a vacuum": -1527.2, "ωB97M-V SMD solvation": 1323.3, "B3LYP-D4 nuclear motion, with spin and symmetry": 9.1, "total with no outer waters": -194.8, "ωB97M-V change to the model with outer waters": 84.3, "total with 12 outer waters": -110.5}, "species": [{"species": "[Ru(H₂O)₆]³⁺", "spin": "doublet", "spins_tried": ["doublet"], "ωB97M-V_⟨S²⟩": 0.752, "coordination_number": 6, "shape": "octahedral", "bonds_to_the_centre": [{"donor": "H₂O", "B3LYP-D4_lengths_Å": [2.025, 2.026, 2.033, 2.034, 2.084, 2.084], "ωB97M-V_bond_orders": [0.41, 0.41, 0.41, 0.41, 0.35, 0.35]}], "ωB97M-V_charges_e": {"Ru": 1.47, "H₂O, on average": 0.26}, "ωB97M-V_spin_on_the_centre": 0.92, "most_positive_proton": {"on": "O", "ωB97M-V_charge_e": 0.459, "B3LYP-D4_bond_length_Å": 0.975}, "ωB97M-V_levels_eV": {"highest filled": -10.667, "lowest empty": -1.834}, "ωB97M-V_dipole_D": 0.03, "ωB97M-V_SMD_solvation_energy_kJ_per_mol": -1990.6, "B3LYP-D4_zero_point_energy_kJ_per_mol": 409.2, "symmetry_number": 24, "searched": {"relaxations by the learned potential": 396, "constitutions ranked by DFT": 6, "forms that DFT began to relax": 10}, "its_clusters_with_outer_waters": [{"hydrogen_bonds_given_to_the_outer_waters": 12, "hydrogen_bonds_taken_from_them": 2, "ωB97M-V_charge_on_them_e": 0.99, "B3LYP-D4_bonds_to_the_centre_Å": {"H₂O": [2.018, 2.02, 2.039, 2.05, 2.105, 2.11]}, "ωB97M-V_chemical_potential_less_that_with_no_outer_waters_kJ_per_mol": -108.7}, {"hydrogen_bonds_given_to_the_outer_waters": 12, "hydrogen_bonds_taken_from_them": 2, "ωB97M-V_charge_on_them_e": 0.98, "B3LYP-D4_bonds_to_the_centre_Å": {"H₂O": [2.026, 2.027, 2.041, 2.057, 2.096, 2.103]}, "ωB97M-V_chemical_potential_less_that_with_no_outer_waters_kJ_per_mol": -104.3}, {"hydrogen_bonds_given_to_the_outer_waters": 12, "hydrogen_bonds_taken_from_them": 2, "ωB97M-V_charge_on_them_e": 1.02, "B3LYP-D4_bonds_to_the_centre_Å": {"H₂O": [2.021, 2.027, 2.031, 2.058, 2.094, 2.121]}, "ωB97M-V_chemical_potential_less_that_with_no_outer_waters_kJ_per_mol": -104.6}]}, {"species": "C₃H₃N₂⁻", "spin": "singlet", "ωB97M-V_most_negative_donor's_charge_e": -0.42, "ωB97M-V_levels_eV": {"highest filled": -8.296, "lowest empty": 1.529}, "ωB97M-V_dipole_D": 5.04, "ωB97M-V_SMD_solvation_energy_kJ_per_mol": -266.8, "B3LYP-D4_zero_point_energy_kJ_per_mol": 150.2, "symmetry_number": 2, "searched": {"relaxations by the learned potential": 132, "constitutions ranked by DFT": 1, "forms that DFT began to relax": 1}, "its_clusters_with_outer_waters": [{"hydrogen_bonds_given_to_the_outer_waters": 0, "hydrogen_bonds_taken_from_them": 4, "ωB97M-V_charge_on_them_e": -0.35, "ωB97M-V_chemical_potential_less_that_with_no_outer_waters_kJ_per_mol": -16.6}, {"hydrogen_bonds_given_to_the_outer_waters": 0, "hydrogen_bonds_taken_from_them": 4, "ωB97M-V_charge_on_them_e": -0.35, "ωB97M-V_chemical_potential_less_that_with_no_outer_waters_kJ_per_mol": -19.3}, {"hydrogen_bonds_given_to_the_outer_waters": 0, "hydrogen_bonds_taken_from_them": 4, "ωB97M-V_charge_on_them_e": -0.35, "ωB97M-V_chemical_potential_less_that_with_no_outer_waters_kJ_per_mol": -20.1}]}, {"species": "[Ru(C₃H₄N₂)(OH)(H₂O)₄]²⁺", "spin": "doublet", "spins_tried": ["doublet"], "ωB97M-V_⟨S²⟩": 0.754, "coordination_number": 6, "shape": "octahedral", "opposite_each_other": ["H₂O and H₂O", "H₂O and OH", "H₂O and ring N of C₃H₄N₂"], "bonds_to_the_centre": [{"donor": "ring N of C₃H₄N₂", "B3LYP-D4_lengths_Å": [2.011], "ωB97M-V_bond_orders": [0.52]}, {"donor": "OH", "B3LYP-D4_lengths_Å": [1.919], "ωB97M-V_bond_orders": [0.79]}, {"donor": "H₂O", "B3LYP-D4_lengths_Å": [2.106, 2.107, 2.118, 2.135], "ωB97M-V_bond_orders": [0.32, 0.32, 0.29, 0.27]}], "ωB97M-V_charges_e": {"Ru": 1.31, "C₃H₄N₂": 0.34, "H₂O, on average": 0.2, "OH": -0.45}, "ωB97M-V_spin_on_the_centre": 0.84, "the_ligands'_movable_protons_are_on": {"ring N": 1}, "most_positive_proton": {"on": "O", "ωB97M-V_charge_e": 0.447, "B3LYP-D4_bond_length_Å": 0.974}, "ωB97M-V_levels_eV": {"highest filled": -9.442, "lowest empty": -0.953}, "ωB97M-V_dipole_D": 10.17, "ωB97M-V_SMD_solvation_energy_kJ_per_mol": -903.3, "B3LYP-D4_zero_point_energy_kJ_per_mol": 500.1, "symmetry_number": 1, "searched": {"relaxations by the learned potential": 704, "constitutions ranked by DFT": 27, "forms that DFT began to relax": 19}, "B3LYP-D4_harmonic_wavenumbers_cm⁻¹": "39 68 102 110 130 150 162 165 178 192 207 220 234 236 249 285 298 344 363 381 419 430 465 526 594 609 615 630 643 683 702 736 784 790 853 900 918 942 968 1029 1060 1075 1135 1205 1290 1396 1442 1527 1556 1591 1601 1611 1615 3268 3278 3286 3563 3708 3712 3718 3727 3737 3779 3780 3791 3804", "B3LYP-D4_atoms_Å": "Ru 0.000 0.000 0.000; C 0.162 0.137 -4.141; C 1.178 1.065 -3.918; C 1.283 1.164 -2.524; N 0.386 0.349 -1.943; N -0.284 -0.264 -2.939; H -0.270 -0.259 -5.058; H 1.762 1.596 -4.665; H 1.948 1.770 -1.915; O 1.619 1.212 0.588; O -1.618 -1.202 -0.615; O -1.255 1.727 0.001; O 1.167 -1.520 0.094; O -0.542 -0.230 2.034; H -2.209 1.575 -0.104; H -2.491 -0.833 -0.395; H 0.792 -2.299 -0.350; H 0.170 -0.066 2.678; H 2.479 0.774 0.462; H -1.025 -0.929 -2.713; H 1.596 1.470 1.527; H -1.154 2.336 0.753; H -0.918 -1.097 2.266; H -1.607 -2.100 -0.236", "its_clusters_with_outer_waters": [{"hydrogen_bonds_given_to_the_outer_waters": 8, "hydrogen_bonds_taken_from_them": 3, "ωB97M-V_charge_on_them_e": 0.47, "B3LYP-D4_bonds_to_the_centre_Å": {"ring N of C₃H₄N₂": [2.016], "OH": [1.97], "H₂O": [2.064, 2.106, 2.109, 2.113]}, "ωB97M-V_chemical_potential_less_that_with_no_outer_waters_kJ_per_mol": -49.3}], "the_first_cluster's_B3LYP-D4_atoms_Å": "Ru 0.000 0.000 0.000; C 0.527 0.023 -4.112; C 1.711 0.695 -3.810; C 1.735 0.785 -2.412; N 0.636 0.204 -1.902; N -0.084 -0.249 -2.947; H 0.086 -0.277 -5.060; H 2.452 1.070 -4.511; H 2.469 1.235 -1.750; O 1.515 1.300 0.681; O -1.525 -1.248 -0.744; O -1.269 1.669 -0.262; O 1.194 -1.534 0.316; O -0.723 -0.068 1.932; H -2.224 1.404 -0.171; H -2.400 -0.814 -0.598; H 1.044 -2.249 -0.322; H -0.109 -0.156 2.714; H 2.144 0.840 1.288; H -0.949 -0.760 -2.764; H 1.116 2.073 1.149; H -1.050 2.362 0.416; H -1.635 -0.410 2.145; H -1.570 -2.141 -0.282; O 2.968 -0.541 2.018; H 2.521 -1.115 1.343; H 3.920 -0.709 1.957; O -0.046 3.401 1.348; H 0.191 4.120 0.703; H -0.321 3.832 2.170; O -1.201 -5.724 -1.111; H -0.259 -5.946 -1.183; H -1.480 -5.557 -2.026; O -4.237 0.359 4.727; H -3.536 0.628 5.341; H -4.742 1.172 4.564; O 0.351 -3.184 2.322; H 0.024 -2.677 3.080; H 0.712 -2.501 1.703; O 1.031 -0.217 3.923; H 0.930 -0.982 4.509; H 1.839 -0.402 3.390; O -1.673 -3.556 0.515; H -0.956 -3.522 1.198; H -1.479 -4.336 -0.059; O 0.603 5.028 -0.702; H 0.144 4.500 -1.402; H 0.196 5.907 -0.735; O -3.576 0.380 -0.006; H -4.482 0.531 -0.311; H -3.625 0.032 0.924; O -3.243 -0.730 2.406; H -3.605 -0.351 3.242; H -3.523 -1.680 2.368; O -3.863 -3.365 2.125; H -4.685 -3.510 1.632; H -3.135 -3.542 1.478; O -0.641 3.312 -2.470; H -1.458 3.658 -2.860; H -0.937 2.663 -1.796"}], "run_times": ["a search by a learned potential (OrbMol-v2, with a cheap continuum), with single points by B3LYP-D4 in C-PCM water in PySCF, 6 runs (3 to 24 atoms): 18 to 662 s each on 8 vCPUs (AMD EPYC).", "relaxation of the likeliest forms by B3LYP-D4 in C-PCM water, in PySCF, 2 runs (19 atoms): 747 to 863 s each on 8 vCPUs (AMD EPYC).", "a search by a learned potential (OrbMol-v2, with a cheap continuum), with single points and forces by B3LYP-D4 in C-PCM water in PySCF, 3 runs (19 to 24 atoms): 160 to 978 s each on 8 vCPUs (AMD EPYC, Intel Xeon).", "relaxation of the likeliest forms by B3LYP-D4 in C-PCM water, in PySCF, 2 runs (3 to 8 atoms): 17 to 24 s each on 4 vCPUs (AMD EPYC).", "vibrations by B3LYP-D4 in C-PCM water, in PySCF, 2 runs (3 to 8 atoms): 5 to 60 s each on 4 vCPUs (AMD EPYC).", "def2-TZVPD single points in PySCF, in four functionals in SMD water, and in ωB97M-V also in C-PCM and a vacuum, 12 runs (3 to 24 atoms): 11 to 1,294 s each on 4 vCPUs (AMD EPYC, Intel Xeon).", "vibrations by B3LYP-D4 in C-PCM water, in PySCF, 2 runs (19 to 24 atoms): 388 to 1,005 s each on 16 vCPUs (AMD EPYC).", "a search of outer waters by a learned potential (OrbMol-v2, with a cheap continuum), 7 runs (44 to 60 atoms): 581 to 1,204 s each on 32 vCPUs (AMD EPYC, Intel Xeon).", "relaxation with outer waters by B3LYP-D4 in C-PCM water, in PySCF, 6 runs (44 to 55 atoms): 412 to 1,447 s each on 16 vCPUs (AMD EPYC, Intel Xeon).", "vibrations with outer waters by B3LYP-D4 in C-PCM water, in PySCF, 16 runs (44 to 60 atoms): 1,230 to 2,307 s each on 32 vCPUs (AMD EPYC, Intel Xeon).", "def2-TZVPD single points in PySCF, in three functionals in SMD water, 6 runs (44 to 55 atoms): 518 to 2,246 s each on 16 vCPUs (AMD EPYC).", "relaxation of the likeliest forms by B3LYP-D4 in C-PCM water, in PySCF, 3 runs (24 atoms): 795 to 1,525 s each on 16 vCPUs (AMD EPYC, Intel Xeon).", "relaxation with outer waters by B3LYP-D4 in C-PCM water, in PySCF (60 atoms): 1,113 s on 32 vCPUs (AMD EPYC).", "def2-TZVPD single points in PySCF, in three functionals in SMD water (60 atoms): 1,409 s on 32 vCPUs (Intel Xeon)."]}